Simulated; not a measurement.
{"formula": "In6WO12", "space_group": "R-3", "property": "point defect", "of": {"defect": "O vacancy", "site": ["O", "18f", 0.0167, 0.1766, 0.8813]}, "method": {"name": "r²SCAN supercell at one k-point, searched from several starting structures in PBEsol, corrected for its size, and set against HSE06's band edges, with the energies of the states that are stable or nearly so from a larger supercell of 152 atoms", "program": "VASP 6.6.1, with our DFT code for the band edges and the permittivity, and pydefect 0.10.1 for the correction", "known_error": "Seven anion vacancies' levels were 0.6 eV from measured ones on average; formation energies were 0.5 eV off for Schottky and Frenkel pairs, nearly all in halides, and a like calculation of neutral oxygen vacancies was 0.8 eV off; those tests had no larger supercell."}, "notes": ["The remaining notes are on the crystal's structure and ground state.", "The gap in r²SCAN is typically 20 to 30% too narrow, by our tests."], "caution": "Some of these results are doubtful; see the notes after them.", "structure": {"cell": {"a": 9.517, "c": 8.951}, "sites": [["In", "18f", 0.0331, 0.2492, 0.6442], ["W", "3a", 0, 0, 0], ["O", "18f", 0.0167, 0.1766, 0.8813], ["O", "18f", 0.0193, 0.2186, 0.3945]], "relaxed_in": "r²SCAN", "starting_structure": "a measured one from the Crystallography Open Database"}, "values": {"host_band_gap_eV": 3.7, "stable_charges": [2, 1, 0], "further_charges_may_be_stable": true, "transition_levels": [{"charges": "+2/+1", "above_valence_band_eV": 3.28, "below_conduction_band_eV": 0.42, "kind": "electron localised at the defect"}, {"charges": "+1/0", "above_valence_band_eV": null, "below_conduction_band_eV": null}], "formation_energy_with_fermi_level_at_valence_band_top_eV": {"+2": -4.58, "+1": -1.3, "0": 2.36}, "formation_energy_with_fermi_level_in_mid_gap_eV": -0.88, "growth_for_these_energies": {"favours_the_defect": "most", "chemical_potentials_from_elements_at_0_K_eV": {"O": -2.36}, "in_equilibrium_with": ["the phases into which the crystal would decompose, in its place", "solid In₂O₃ from the Materials Project", "solid In₂WO₆ (structure by analogy)", "solid W₉O₂₆ (structure by analogy)"]}, "opposite_growth": {"chemical_potentials_from_elements_at_0_K_eV": {"O": -1.1}, "in_equilibrium_with": ["the phases into which the crystal would decompose, in its place", "O₂ gas at 1000 K and 1 bar"], "adds_to_formation_energy_eV": 1.26}, "unpaired_electrons": {"+2": 0, "+1": 1, "0": 0}, "capture_of_a_carrier": {"charge_before": 1, "captures": "hole", "zero_phonon_line_eV": 3.28, "relaxation_energy_eV": 1.05, "mean_phonon_energy_meV": 66, "huang_rhys_factor": 15.9, "classical_barrier_to_nonradiative_capture_eV": 1.17, "emission_peak_if_radiative_eV": 2.22, "emission_width_at_300_K_eV": 0.67}}, "ground_state": {"method": "r²SCAN", "program": "our DFT code", "energy_above_hull_meV_per_atom": 7, "magnetic_order": "none"}, "notes_on_the_results": {"notes": ["Charges from +2 to 0 were calculated, in a supercell of 76 atoms whose images lie 9.5 Å apart. There, at one mean-value k-point, away from Γ, VASP relaxed 14 defect structures with PBEsol, and then, with r²SCAN, the best at each charge that the defect held. A relaxation stops, often at its first step in the second functional, once it is predicted to gain under 4 meV more in the first or 8 meV in the second, and that gain is counted. One that runs out of steps may have up to 50 meV left. The size correction (after Kumagai and Oba) uses a static permittivity of 18 to 45 by axis. Each of two sites of O had its own search through the charges. The numbers here are for the site O1, on which the defect costs least in r²SCAN, to within 0.1 eV, in mid-gap.", "Aligned by the mean electrostatic potential, HSE06's valence-band top lies 0.75 eV below r²SCAN's, and its conduction-band bottom 0.24 eV above r²SCAN's, whose gap is 2.71 eV with the supercell's settings. These values leave out spin–orbit coupling, which hardly changes the ground state's gap. Unless it is said below, a deep level stays put while those edges move, so its depth changes by that edge's shift.", "With r²SCAN, VASP also relaxed the states that are stable or nearly so in a larger supercell, of 152 atoms whose images lie 12.5 Å apart, and corrected them likewise. That changed their energies by +0.19 eV at +2, −0.01 eV at +1 with the electron trapped and −0.18 eV at 0. The results include those changes, while the structures, the relaxation that follows a capture and any other state's energy are the first cell's. Counting from the valence-band top, the first cell alone gave (+2/+1) at 3.48 eV; (+1/0) not settled. A still larger cell might move (+2/+1) and the formation energy by up to as much again, either way.", "At the level (+2/+1) the electron is localised on a single W (one with 5 O neighbours). Its energy is taken from the orbital that it fills, in the distorted cell with that orbital empty, since r²SCAN would spread it out, and moves with the conduction-band bottom from r²SCAN to HSE06. The level (+1/0) isn't settled, since if the localised electron comes out too deep, it comes out too near the conduction band. The crossing (+2/0) doesn't depend on that, and lies 3.47 eV above the valence-band top.", "At a charge of +2, its nearest W (at first 1.93 Å away) moves about 0.25 Å outwards, and its 2 nearest In (at first 2.21 to 2.29 Å away) move about 0.2 Å outwards. At a charge of 0, its nearest W (at first 1.93 Å away) moves about 0.15 Å outwards, and its 2 nearest In (at first 2.21 to 2.29 Å away) move about 0.15 Å inwards. At a charge of +1 the defect has the localised electron. 64% of its orbital is on one W, with 7% on one O nearby. The W's 5 bonds to O, of 1.78 to 1.93 Å, change by between −0.02 and +0.13 Å.", "These energies put the crystal 7 meV per atom above its competing phases of other formulas, which is within the functional's error, so it is taken as level with them, which narrows the chemical potentials' range or fixes them.", "At a charge of +1 the defect can capture a hole from the valence-band top, which frees 3.28 eV. The atoms then move, by 2.8 amu^½ Å in mass-weighted distance, and give 1.05 eV to phonons, so the emission peaks at 2.22 eV. Of that relaxation, 0.34 eV is the correction for the cell's size, mostly for the ions' polarisation beyond it. The motion and its forces are only those within the cell. By the forces that set off that motion, the phonons' mean energy is 66 meV, and so the Huang–Rhys factor is 16. That makes the band 0.62 eV wide at half its height in the cold, and 0.67 eV at 300 K. The two states' parabolas cross 1.2 eV up, which is the classical barrier to capture without light. Any error in HSE06's gap passes into these energies. Stiff modes rule the phonons' mean energy, so the Huang–Rhys factor is a lower bound. The hole is taken from its band's edge, though by this method it first traps itself in this crystal, by 0.78 eV, which would lower the zero-phonon line by as much. In our tests in GaN, this method's emission peaks were 0.15 to 0.9 eV too low.", "No run was made at a negative charge, since the search stops where PBEsol shows no level of the defect's own for more electrons, so such a state isn't ruled out.", "The levels on the other site are only for information, and are from r²SCAN's energies in the first supercell, counted from HSE06's valence-band top. On O2 it costs 0.39 eV more in mid-gap, and has (+2/0) unsettled at 2.98 eV. Another site is within 0.1 eV of the cheapest somewhere in the gap, and its deepest level may differ from the reported site's by over 0.25 eV, so the real crystal may have both sites' levels. So a lower state on another site may have been missed.", "A separate search, for the crystal's neutral vacancies, which our DFT code relaxed from a learned potential's guesses, found this defect lower without the larger supercell, with a formation energy at the valence-band top of 1.59 eV at a charge of 0, though perhaps on another site. So a stable charge or a level may be missing or wrong here.", "These numbers aren't settled, and are only for information. Counted from the valence-band top, the runs put the level (+1/0) at 3.66 eV.", "O₂ is taken as no richer than at 1000 K and 1 bar, and all else is at 0 K. With the Fermi level less than 2.29 eV above the valence-band top its energy is below zero, so it would form until it had pushed the Fermi level back.", "The charge +1 is stable by only 0.19 eV, which is within this method's error, so it may not be stable at all. An element's sites are numbered in the order in which the structure lists them. In such a compound of W, HSE06's gap may be too wide as well as too narrow, and the levels' depths err with it. The edges' error also passes into the formation energies of charged states, and of those with a shallow or localised carrier."]}, "run_times": {"this_property": ["Our DFT code, r²SCAN single point (19 atoms, 54 k-points): 5 s on 4 vCPUs (Intel Xeon 6975P-C).", "Our DFT code, HSE06 single point with band energies (19 atoms, 54 k-points, bands at 2 k-points): 58 s on 16 vCPUs (AMD EPYC).", "Our DFT code, r²SCAN single point with band energies (19 atoms, 100 k-points, bands at 4 k-points): 14 s on 4 vCPUs (Intel Xeon Platinum 8488C).", "Our DFT code, r²SCAN DFPT Γ-point phonons, permittivity and Born charges with their ground state (19 atoms, 81 k-points, further k-points of its own for the field's response): 52 s on 16 vCPUs (AMD EPYC).", "pydefect, finite-size charge corrections, 27 runs: 2 to 5 s each on 4 vCPUs, summing to 87 s.", "Its runs, timed or not, include those on the perfect crystal, and any on an element, but not those behind its hull of competing phases."]}}